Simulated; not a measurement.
{"material": "amorphous Al₂O₃", "defect": "Ti in place of Al", "method": "These results are calculated by density functional theory, in the hybrid HSE06 unless a key names another functional. The film is modelled by 6 periodic cells, with no surface, which were chosen from 8 for a low energy and a wide gap. First the learned potential PET-MAD-S 1.6 quenched them from the melt at about 60 K/ps, with springs to keep hot anions from pairing. r²SCAN then aged each by keeping whichever of over 100 local disturbances lowered it, and r²SCAN+rVV10 relaxed it to zero stress. Plain r²SCAN then relaxed its atoms once more. Each site is a random Al atom of a cell. The film only relaxes about the defect, and isn't melted or annealed with it, so an impurity that was there during growth may be bonded otherwise. Our plane-wave PAW DFT code relaxed each charge at fixed volume and spin, first in r²SCAN (500 eV) from distorted starts and from the neighbouring charges' structures, and then in HSE06 (450 eV) from the best of those, at the k-point (¼, ¼, ¼), with Γ too for the band edges. Spin–orbit coupling and zero-point motion are left out. Charged cells have Kumagai and Oba's correction, and vertical levels that of Gake et al., both in our own code, with the film's dielectric constants from perturbation theory in r²SCAN, at Γ in one to three of its cells.", "known_error": "In our tests, mostly on vacancies, H and main-group guests in oxides and nitrides, a site's thermodynamic level in HSE06 moved by 0.05 eV in VASP at the same structures (root mean square), by 0.2 in a cell four times as large, and by 0.2 with 60% more starts, which moved a mean of six sites by 0.1. Most hardly moved, and a few by 1 eV or more. Those starts moved HSE06's vertical levels by 0.4 eV, and formation energies in both HSE06 and r²SCAN by 0.2, apart from two sites in Si₃N₄. Where we compared them, HSE06's gaps of such cells lay from about 1.5 eV under measured ones (SiO₂ and AlN) to about 1 over (Nb₂O₅), so whether a level near an edge is in a real film's gap isn't settled.", "check_against_measurements": "In HSE06, eleven vertical levels in amorphous oxides were 0.9 eV from measured absorption, photoemission and detrapping energies (root mean square), which misses our bar of 0.6, though an absorption also has the attraction that these leave out. The error in a change was 1.2 eV, against 2.1 for predicting none. HSE06's thermodynamic levels in two silicate glasses failed against redox potentials in melts: under 80% of pairs were in order, and changes were worse than predicting none. A melt compensates each charge and these cells don't, and the errors follow the defect's charge, by about 1 eV for each unit.", "definitions": "A level is the Fermi level at which two relaxed charges are equal in energy, whatever barrier lies between them. A vertical level keeps the atoms of its first charge, and has no attraction between electron and hole. Each method's edges are its own highest filled and lowest empty levels of the same cell with nothing added. They can be tail states, and they and the film's own traps can lie on the miscoordinated atoms that a fast quench leaves. U is the level at which a charge gains an electron less that at which it loses one. It is given only at sites where every carrier is on or beside the defect, and the spin on the Ti changes in both steps with no bond between anions made or broken, so its mean needn't be the difference of the mean levels. A carrier counts as spread if under about half of it lies in a sphere of 15 atoms' volume. So small a cell can't hold a shallow, hydrogen-like state. A state with no unpaired electron is spin-restricted. Each method has its own state of each charge, which is the lowest that it found, except that one with a spread carrier has to be 0.7 eV lower to count, and one with a carrier trapped elsewhere 0.5 eV. Charges that weren't tried can be lower, as the film itself can trap further carriers. A bond is any contact within 0.45 Å of the covalent radii's sum that no third atom bridges at over 80°. Formation energies have the Fermi level at the method's own valence edge, and exchange atoms with ω-Ti and fcc Al. They leave out what the glass itself gained, where undoing the defect shows a gain. If the Ti held all the change, its formal valence would be the charge plus 3. An atom's spin or share is that in its Voronoi cell.", "charges_tried": ["+1", "0", "−1"], "site": "2 of 6", "place_angstrom": [7.22, 7.48, 3.51], "bonds_of_the_Al_that_was_there_in_r2scan": "O at 1.78, O at 1.81, O at 1.85, O at 1.88, O at 1.89 Å", "the_host_cells_atoms_by_number_of_bonds_in_r2scan": {"Al": {"4": 15, "5": 23, "6": 6}, "O": {"3": 53, "4": 13}}, "structure_before_relaxing_made_from_the_r2scan_host": {"lattice_angstrom": [[10.613, 0.201, -0.081], [0.205, 10.437, 0.081], [-0.082, 0.079, 10.507]], "positions_angstrom": {"Al1": [0.09, 1.56, 0.84], "Al2": [10.36, 4.73, 2.03], "Al3": [6.08, 9.12, 5.41], "Al4": [9.08, 7.19, 0.72], "Al5": [10.92, 10.19, 6.19], "Al6": [1.1, 4.56, 4.69], "Al7": [6.62, 8.23, 0.24], "Al8": [9.06, 8.56, 5.36], "Al9": [1.17, 6.33, 0.69], "Al10": [4.14, 3.89, 6.07], "Al11": [7.08, 5.2, 1.77], "Al12": [8.58, 2.74, 2.85], "Al13": [2.58, 0.48, 10.49], "Al14": [9.51, 4.34, 10.03], "Al15": [2.22, 7.5, 3.26], "Al16": [2.23, 0.08, 2.8], "Al17": [2.49, 2.92, 2.47], "Al18": [5.13, 1.25, 6.06], "Al19": [7.21, 7.86, 8.08], "Al20": [0.53, 5.56, 7.91], "Al21": [8.42, 10.6, 7.16], "Al22": [1.73, 3.21, 9.79], "Al23": [7.7, 0.56, 4.2], "Al24": [4.94, 3.39, 0.65], "Al25": [4.23, 6.46, 1.15], "Al26": [4.42, 6.78, 4.52], "Al27": [8.57, 10.39, 1.24], "Al28": [3.4, 0.84, 7.99], "Al29": [3.11, 9.39, 5.75], "Al30": [3.38, 5.25, 9.05], "Al31": [4.31, 8.61, 8.99], "Al32": [5.32, 0.55, 1.58], "Al33": [9.28, 2.84, 5.79], "Al34": [1.35, 7.0, 5.89], "Al35": [0.6, 8.96, 0.97], "Al36": [8.89, 1.88, 8.99], "Al37": [0.77, 8.59, 8.83], "Al38": [8.07, 4.79, 7.88], "Al39": [5.87, 0.5, 9.29], "Al40": [1.98, 2.05, 5.36], "Al41": [5.67, 2.74, 3.42], "Al42": [5.21, 6.2, 7.2], "Al43": [8.29, 5.3, 4.63], "O44": [8.32, 8.74, 7.01], "O45": [2.55, 9.13, 3.89], "O46": [5.61, 7.96, 4.1], "O47": [4.9, 7.86, 0.37], "O48": [7.68, 9.16, 4.2], "O49": [2.32, 1.61, 3.64], "O50": [1.3, 4.11, 2.92], "O51": [4.42, 4.56, 7.69], "O52": [2.65, 3.84, 5.13], "O53": [8.09, 3.51, 9.12], "O54": [4.93, 5.49, 5.53], "O55": [3.56, 0.18, 1.6], "O56": [6.92, 5.65, 3.52], "O57": [7.93, 7.68, 9.81], "O58": [6.89, 6.04, 7.9], "O59": [4.64, 10.19, 5.4], "O60": [0.76, 0.08, 1.77], "O61": [8.58, 7.0, 4.72], "O62": [9.1, 1.82, 7.19], "O63": [3.36, 1.94, 6.51], "O64": [9.35, 4.43, 3.54], "O65": [6.83, 9.94, 0.89], "O66": [7.57, 0.63, 8.7], "O67": [8.4, 4.39, 6.17], "O68": [5.33, 2.82, 5.15], "O69": [6.1, 9.01, 8.99], "O70": [10.71, 7.76, 10.08], "O71": [4.14, 6.87, 8.51], "O72": [3.13, 7.54, 5.64], "O73": [3.75, 6.57, 2.88], "O74": [10.49, 2.8, 9.6], "O75": [10.85, 8.54, 5.49], "O76": [1.85, 2.16, 0.93], "O77": [9.48, 8.92, 1.32], "O78": [8.15, 2.31, 4.53], "O79": [1.4, 6.33, 4.22], "O80": [1.78, 4.55, 8.55], "O81": [2.77, 6.14, 10.64], "O82": [0.5, 5.4, 6.19], "O83": [0.35, 2.83, 5.37], "O84": [1.73, 7.82, 1.67], "O85": [5.88, 7.9, 6.69], "O86": [1.59, 0.27, 5.76], "O87": [7.36, 7.29, 1.71], "O88": [10.36, 6.49, 1.81], "O89": [0.6, 4.6, 0.35], "O90": [8.48, 0.91, 2.59], "O91": [5.16, 1.19, 7.84], "O92": [9.6, 5.42, 8.55], "O93": [9.32, 0.88, 0.03], "O94": [9.36, 10.47, 5.44], "O95": [4.26, 3.12, 2.33], "O96": [1.21, 7.22, 7.77], "O97": [6.96, 3.41, 2.33], "O98": [9.81, 3.02, 1.61], "O99": [6.74, 0.37, 5.86], "O100": [2.28, 1.61, 9.1], "O101": [5.49, 5.13, 0.93], "O102": [5.94, 1.0, 3.18], "O103": [5.6, 1.76, 0.26], "O104": [8.56, 5.19, 0.74], "O105": [3.3, 9.5, 7.62], "O106": [3.5, 3.78, 10.14], "O107": [4.25, 10.33, 9.73], "O108": [1.6, 9.6, 10.1], "O109": [10.49, 9.99, 7.86], "Ti110": [7.22, 7.48, 3.51]}}, "gap_in_hse06_ev": 5.55, "gap_in_r2scan_ev": 4.45, "levels": [{"charges": "+1/0", "above_valence_edge_in_hse06_ev": 3.05, "below_conduction_edge_in_hse06_ev": 2.5, "above_valence_edge_in_r2scan_ev": 2.51}, {"charges": "0/−1", "above_valence_edge_in_hse06_ev": 4.91, "below_conduction_edge_in_hse06_ev": 0.64, "above_valence_edge_in_r2scan_ev": 4.06}], "vertical_levels": [{"from_charge": "+1", "to_charge": "0", "above_valence_edge_in_hse06_ev": 4.51, "below_conduction_edge_in_hse06_ev": 1.05}, {"from_charge": "0", "to_charge": "+1", "above_valence_edge_in_hse06_ev": 1.49, "below_conduction_edge_in_hse06_ev": 4.06}, {"from_charge": "0", "to_charge": "−1", "above_valence_edge_in_hse06_ev": 6.16, "below_conduction_edge_in_hse06_ev": -0.61, "notes_on_hse06": ["Here it lies within the conduction band."]}, {"from_charge": "−1", "to_charge": "0", "above_valence_edge_in_hse06_ev": 3.54, "below_conduction_edge_in_hse06_ev": 2.01}], "u_by_charge_in_hse06_ev": {"0": 1.86}, "states_in_hse06": [{"charge": "+1", "unpaired_electrons": 0, "lowest_of_the_charges_tried_at_fermi_levels": "below 3.05 eV", "formation_energy_in_r2scan_ev": -1.47, "correction_included_in_hse06_ev": 0.35, "bonds_of_the_added_Ti": "O at 1.82, O at 1.82, O at 1.87, O at 1.92, O at 1.96 Å", "unpaired_electrons_tried_in_either_method": [0], "starts": {"HSE06": 1, "r²SCAN": 7}, "largest_force_ev_per_angstrom": 0.009}, {"charge": "0", "unpaired_electrons": 1, "carriers": "on or beside the defect", "lowest_of_the_charges_tried_at_fermi_levels": "above 3.05 eV and below 4.91 eV", "formation_energy_in_r2scan_ev": 1.03, "bonds_of_the_added_Ti": "O at 1.90, O at 1.95, O at 2.00, O at 2.02, O at 2.02 Å", "atoms_with_most_spin": [{"atom": "Ti110", "spin": 0.9}], "unpaired_electrons_tried_in_either_method": [1], "starts": {"HSE06": 1, "r²SCAN": 10}, "largest_force_ev_per_angstrom": 0.041, "relaxed_positions_of_atoms_that_moved_over_0.15_angstrom": {"Al4": [9.22, 7.32, 0.55], "Al6": [1.08, 4.59, 4.48], "Al11": [7.09, 5.07, 1.68], "Al12": [8.53, 2.55, 2.8], "Al15": [2.5, 7.43, 3.4], "Al25": [4.28, 6.37, 1.0], "Al26": [5.14, 6.29, 3.97], "Al35": [0.73, 8.89, 1.08], "Al42": [5.11, 6.28, 7.07], "Al43": [9.27, 5.52, 5.22], "O48": [7.68, 9.22, 4.35], "O50": [1.47, 4.24, 2.74], "O56": [6.64, 5.65, 3.3], "O57": [8.0, 7.7, 9.68], "O61": [8.56, 7.03, 4.92], "O64": [9.85, 4.77, 3.79], "O67": [8.52, 4.35, 6.3], "O72": [3.0, 7.62, 5.79], "O73": [3.89, 6.42, 2.75], "O82": [0.24, 5.5, 6.17], "O84": [1.79, 7.69, 1.81], "O87": [7.51, 7.15, 1.45], "O90": [8.45, 0.78, 2.66], "O93": [9.25, 0.98, 0.15], "O98": [10.0, 2.91, 1.97], "O101": [5.55, 5.03, 0.75], "O104": [8.66, 4.83, 0.9], "O108": [1.7, 9.53, 10.19], "O109": [10.63, 10.0, 7.93], "Ti110": [7.45, 7.5, 3.32]}}, {"charge": "−1", "unpaired_electrons": 2, "carriers": "on or beside the defect", "lowest_of_the_charges_tried_at_fermi_levels": "above 4.91 eV", "formation_energy_in_r2scan_ev": 5.09, "correction_included_in_hse06_ev": 0.12, "bonds_of_the_added_Ti": "O at 2.05, O at 2.05, O at 2.07, O at 2.09, O at 2.18 Å", "atoms_with_most_spin": [{"atom": "Ti110", "spin": 1.68}], "unpaired_electrons_tried_in_either_method": [0, 2], "starts": {"HSE06": 1, "r²SCAN": 15}, "largest_force_ev_per_angstrom": 0.039, "relaxed_positions_of_atoms_that_moved_over_0.15_angstrom": {"Al3": [5.94, 8.98, 5.24], "Al4": [9.21, 7.31, 0.52], "Al6": [1.09, 4.64, 4.46], "Al7": [6.68, 8.15, 0.12], "Al8": [8.99, 8.68, 5.49], "Al10": [4.07, 3.96, 5.95], "Al11": [7.12, 5.11, 1.63], "Al12": [8.51, 2.51, 2.74], "Al15": [2.55, 7.43, 3.38], "Al21": [8.29, 10.74, 7.19], "Al25": [4.3, 6.34, 0.98], "Al26": [5.19, 6.26, 3.9], "Al35": [0.76, 8.86, 1.05], "Al42": [5.12, 6.28, 7.05], "Al43": [9.27, 5.53, 5.22], "O44": [8.3, 8.92, 7.11], "O45": [2.72, 9.13, 3.86], "O46": [5.58, 7.95, 3.89], "O48": [7.58, 9.28, 4.46], "O50": [1.49, 4.25, 2.72], "O54": [4.84, 5.54, 5.42], "O56": [6.62, 5.54, 3.26], "O57": [8.04, 7.73, 9.63], "O61": [8.57, 7.04, 5.04], "O64": [9.89, 4.82, 3.79], "O67": [8.54, 4.34, 6.29], "O72": [2.99, 7.65, 5.8], "O73": [3.89, 6.36, 2.71], "O82": [0.27, 5.49, 6.15], "O84": [1.81, 7.67, 1.79], "O87": [7.5, 7.01, 1.34], "O88": [10.31, 6.46, 1.66], "O90": [8.43, 0.73, 2.68], "O93": [9.21, 1.0, 0.19], "O94": [9.36, 10.59, 5.53], "O97": [7.0, 3.28, 2.24], "O98": [10.04, 2.87, 2.02], "O99": [6.77, 0.72, 5.94], "O101": [5.56, 5.01, 0.68], "O104": [8.72, 4.74, 0.91], "O108": [1.73, 9.51, 10.19], "O109": [10.69, 10.01, 7.94], "Ti110": [7.5, 7.53, 3.33]}}]}